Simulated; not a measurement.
{"step": "Ti(N(CH3)2)3* → Ti(N(CH3)2)2* + N(CH3)2*", "face": "γ-TiAl(110)", "about": "Part of a network of reactions for the thermal atomic layer deposition of TiAl on itself. The slab was cut from the crystal at rev-vdW-DF2's lattice (a = 2.808, c = 4.064 Å), and is 8.4 Å thick, with its lowest 57% of atoms held and Al outermost. Its indices are those of the usual four-atom cell, whose a is √2 times that one. In rev-vdW-DF2 it had the lowest surface energy, by only 1 to 3%, of 8 endings of 5 low-index faces that aren't polar, each in its smallest cell, at chemical potentials midway between those of the film's equilibria with its two neighbouring solids. In rev-vdW-DF2's tests of this slab with Cl, CO and an adatom, a finer k-mesh than the energies' moved an energy of adsorption by up to 0.02 eV (1.3%), a wider cell (where the site was the same) by 0.02 eV (1.4%), and more held layers by 0.09 eV (6.0%), where the percentages are of those energies' mean size. The film is taken to be this form of the crystal, though it may grow in another, or be amorphous. The clean slab has no moment in rev-vdW-DF2, but r²SCAN+rVV10 has a magnetic state that is 5 meV an atom lower, which isn't used.", "method": "Plane-wave PAW DFT in our DFT code. rev-vdW-DF2 made the structures and vibrations, from starts that learned potentials proposed, and r²SCAN+rVV10, optB88-vdW and RPBE are single points on those structures. optB88-vdW is close kin to rev-vdW-DF2, so their agreement shows little, and RPBE has no dispersion, so it binds large fragments too weakly. A star marks what is adsorbed. Each fragment is alone in its cell on a clean face, where a film that grows is crowded and rough. Energies are electronic, with no zero-point energy unless they say so. The slab is Al64Ti48, with its lowest 64 atoms held, in a cell of 1.83 nm² by 27.5 Å, with a dipole correction. Its k-mesh is 2×2 shifted for structures and 2×2 shifted for energies, which are extrapolated from a Gaussian smearing of 0.2 eV. Each energy had a search for lower electronic states. rev-vdW-DF2's also tested for a magnet, and the other methods have spin only where it found one. Wavenumbers are with the slab held still, so by the reduced mass the stretch of a bond to one of its atoms is too low, by up to about half where that atom is much the lighter. Reactants and products are each at their lowest found, and apart, from runs that aren't among those timed here. Atoms count as bonded within 1.22 times the sum of their covalent radii plus 0.1 Å, and hollows of different stacking aren't told apart.", "search": "The learned potential PET-MAD began 18 scans and 40 guesses with the bonds half made, and refined the lowest, which it also tried at 24 other places. Another learned potential climbed from 32 copies of the lowest tops. DFT tried 2 of the lowest paths, and a lower one may exist. Moves between sites and conformers are taken to be faster than the step. One calculator jumped between all these structures, which is the likely cause of any warning on its trajectory's energy.", "known_errors": ["Against 15 barriers of small molecules on Ru, Rh, Ir and NiAl, derived from measurements (three are those of functionals that match molecular beams, one of them RPBE), the mean absolute error was 0.41 eV (46% of the mean size) in rev-vdW-DF2, 0.50 (55%) in r²SCAN+rVV10, 0.35 (39%) in optB88-vdW and 0.16 (18%) in RPBE. On average rev-vdW-DF2 put the 7 from the gas 0.56 eV (77%) too low, the 5 splittings on the surface 0.29 eV (31%) too low and the 3 recombinations 0.28 eV (22%) too high. In rev-vdW-DF2, 29 differences between them of over 0.2 eV (0.87 on average) were 58% off, and 86% had the right sign. So rev-vdW-DF2 missed our pass mark (0.2 eV and 25%, with differences under 50% off and 85% right in sign). RPBE met it. Trends between faces are barely tested. No measured case had a halogen, a precursor or a large ligand, or was on Mo or a silicide.", "In all 26 whole reactions that were checked against tabulated enthalpies (of metal halides, carbonyls and RuO₄), all four methods put the way from the gaseous precursor to the film too far uphill, by a mean 1.6 to 1.9 eV a molecule (47% to 57% of the mean size). Their spread doesn't show this error, and how it's shared among the steps is unknown.", "A random 162 steps were searched again on PET-MAD alone, about three times as hard and from another seed. In rev-vdW-DF2 its top was over 0.1 eV lower (about 14% of a typical barrier) in 24, and that much higher in 11. Only 10 of the lower ones were converged saddles that lead to the products, and those were at most 0.5 eV lower.", "As a test of the program alone, VASP made r²SCAN+rVV10 single points on the same structures for 1099 steps of smaller fragments without spin. Its barriers differed from our DFT code's by a mean 0.004 eV (0.6% of their mean size), and by at most 0.03."], "outcome": "The top is a saddle that was converged on DFT's forces, with a negative curvature along its mode. DFT relaxations from its two sides gave the structures before and after it. Those could stop at 0.05 eV/Å, so either may be a shelf and no true minimum.", "top_above_the_reactants_eV": {"rev-vdW-DF2": 1.02, "r²SCAN+rVV10": 1.14, "optB88-vdW": 1.03, "RPBE": 1.06, "range": "0.12 eV, 11% of their mean size (0.12 eV without RPBE)"}, "reaction_energy_eV": {"rev-vdW-DF2": 0.0, "r²SCAN+rVV10": 0.09, "optB88-vdW": 0.04, "RPBE": -0.04, "range": "0.13 eV, of values near zero (0.09 eV without RPBE)", "signs": "differ, but only by RPBE's"}, "rates": {"about": "By transition-state theory, at kT/h over the highest in free energy of the top and the two sides, with no tunnelling, diffusion or count of equivalent paths. Where two fragments meet, a constant is per site, and is to be multiplied by both coverages. The adsorbate's atoms vibrate harmonically on a rigid slab, with imaginary modes and those under 50 cm⁻¹ raised to that, which understates the entropy of what is loosely bound.", "°C": [200, 300, 400], "forward": {"rev-vdW-DF2_zero_point_change_to_the_top_eV": -0.06, "rev-vdW-DF2_prefactor_over_the_top_at_300_°C_per_s": "4.2e+12", "log10_rate_constant_per_s": {"rev-vdW-DF2": [2.4, 4.2, 5.5], "r²SCAN+rVV10": [1.1, 3.1, 4.6], "optB88-vdW": [2.3, 4.1, 5.4], "RPBE": [2.0, 3.9, 5.2], "range": [1.3, 1.1, 0.9], "range_without_RPBE": [1.3, 1.1, 0.9]}}, "backward": {"rev-vdW-DF2_zero_point_change_to_the_top_eV": -0.01, "rev-vdW-DF2_prefactor_over_the_top_at_300_°C_per_s": "1.8e+12", "log10_rate_constant_per_s": {"rev-vdW-DF2": [1.5, 3.4, 4.7], "r²SCAN+rVV10": [1.2, 3.1, 4.5], "optB88-vdW": [1.8, 3.7, 4.9], "RPBE": [0.8, 2.8, 4.2], "range": [1.0, 0.9, 0.7], "range_without_RPBE": [0.6, 0.6, 0.4]}}}, "in_rev-vdW-DF2": {"apart": {"Ti(N(CH3)2)3*": "Ti to 4 Al and 1 Ti; N to 1 Al (×2)", "Ti(N(CH3)2)2*": "Ti to 4 Al and 1 Ti; N to 1 Al (×2)", "N(CH3)2*": "N to 2 Al"}, "along_the_path": {"before": {"eV_against_the_top_on_the_structures_mesh": -0.63, "parting_Ti1–N24_Å": 2.09, "bonded": "Ti to 4 Al and 1 Ti; N to 1 Al (×3)"}, "top": {"eV_against_the_top_on_the_structures_mesh": 0.0, "parting_Ti1–N24_Å": 3.17, "bonded": "Ti to 4 Al and 1 Ti; N to 1 Al (×3)"}, "after": {"eV_against_the_top_on_the_structures_mesh": -0.43, "parting_Ti1–N24_Å": 4.11, "bonded": "Ti to 4 Al and 2 Ti; N to 1 Al (×2); N to 2 Al"}}, "at_the_top": {"bonds_to_the_slab_Å": {"Ti1–Ti(s)": [2.65], "Ti1–Al(s)": [2.71, 2.75, 3.0, 3.15], "N6–Al(s)": [2.02], "N15–Al(s)": [2.02], "N24–Al(s)": [1.93]}, "own_bonds_Å": {"Ti1–N6": 2.15, "C2–N6": 1.48, "N6–C7": 1.48, "Ti1–N15": 2.12, "C11–N15": 1.47, "N15–C16": 1.47, "C20–N24": 1.46, "N24–C25": 1.44}, "bader_charge_e": -1.32, "bader_charges_e": {"Ti1": 1.06, "C2": 0.3, "N6": -1.35, "C7": 0.3, "C11": 0.31, "N15": -1.35, "C16": 0.28, "C20": 0.32, "N24": -1.34, "C25": 0.28}, "work_function_eV": {"clean": 4.27, "with_it": 3.5}, "d_band_centre_of_the_bonded_atoms_when_clean_eV": 1.13, "moment_of_the_cell_μB": 0.33, "largest_move_of_a_slab_atom_Å": 0.24, "wavenumbers_cm-1": "56i 80 88 92 97 100 116 142 161 171 183 199 207 208 221 232 239 247 253 259 270 279 302 314 317 366 385 466 485 491 883 890 909 1012 1024 1028 1060 1066 1068 1079 1093 1103 1116 1118 1133 1189 1200 1202 1342 1377 1380 1393 1404 1407 1408 1415 1415 1423 1425 1430 1433 1435 1445 1449 1453 1458 2659 2742 2864 2867 2871 2879 2883 2889 2899 2915 2923 2925 2930 2952 2983 2987 3000 3035", "structure_Å": "Ti1 0.00 0.00 1.42; C2 1.32 2.40 2.85; H3 2.20 3.06 2.94; H4 0.94 2.19 3.87; H5 0.55 2.97 2.31; N6 1.66 1.14 2.16; C7 2.69 0.47 2.97; H8 2.29 0.18 3.97; H9 3.06 -0.44 2.47; H10 3.55 1.14 3.13; C11 -1.41 -2.55 2.85; H12 -1.50 -2.11 3.86; H13 -1.28 -3.64 2.97; H14 -2.34 -2.38 2.30; N15 -0.26 -1.98 2.12; C16 0.97 -2.42 2.81; H17 1.00 -2.04 3.84; H18 1.01 -3.53 2.84; H19 1.86 -2.08 2.26; C20 -4.15 -0.56 2.78; H21 -4.78 0.23 3.25; H22 -4.81 -1.21 2.19; H23 -3.71 -1.16 3.60; N24 -3.13 0.04 1.92; C25 -2.23 0.87 2.67; H26 -2.75 1.58 3.35; H27 -1.53 0.29 3.34; H28 -1.65 1.52 1.97; Ti(s) -0.29 0.19 -1.21; Al(s) -2.67 -0.58 0.15; Al(s) -0.19 2.75 -0.10; Al(s) -0.35 -2.37 0.14; Al(s) 2.13 1.24 0.19"}}, "notes": ["Whatever has over nine atoms other than H is in a wider cell than the rest. Each energy is taken against its own cell's clean slab."], "doubts": ["Some of these results are doubtful; see the notes after them."], "notes_on_the_results": {"doubts": ["Ti(N(CH3)2)2* has a moment, but r²SCAN+rVV10 would make the whole slab a magnet. So that method ran without spin, and its energy includes rev-vdW-DF2's change with spin, of -0.01 eV.", "Ti(N(CH3)2)2* has a moment in RPBE that differs from rev-vdW-DF2's by over 2 μB, so that energy may include the slab's own magnetism.", "The top has a moment, but r²SCAN+rVV10 would make the whole slab a magnet. So that method ran without spin, and its energy includes rev-vdW-DF2's change with spin, of -0.00 eV.", "The top has a moment in RPBE that differs from rev-vdW-DF2's by over 2 μB, so that energy may include the slab's own magnetism.", "The top had the program's warning on its electronic state: unconfirmed state."]}, "run_times": ["a search for a fragment's poses with the learned potential PET-MAD (140 atoms): 1,005 s on 16 vCPUs (AMD EPYC).", "a search for a step's saddles with the learned potential PET-MAD (140 atoms): 1,757 s on 16 vCPUs (Intel Xeon).", "rev-vdW-DF2 search for a saddle and its ends in our DFT code, with the learned potential PET-MAD choosing the steps (140 atoms): 2,390 s on 16 vCPUs (AMD EPYC).", "rev-vdW-DF2 relaxation of a slab in our DFT code (112 atoms): 58 s on 16 vCPUs (AMD EPYC).", "rev-vdW-DF2 single point on a slab in our DFT code, with a search for lower electronic states, 4 runs (112 to 140 atoms): 32 to 857 s each on 16 vCPUs (AMD EPYC, Intel Xeon).", "r²SCAN+rVV10 single point on a slab in our DFT code, with a search for lower electronic states, 2 runs (112 to 140 atoms): 96 to 185 s each on 16 vCPUs (AMD EPYC).", "optB88-vdW single point on a slab in our DFT code, with a search for lower electronic states, 2 runs (112 to 140 atoms): 53 to 1,041 s each on 16 vCPUs (AMD EPYC).", "RPBE single point on a slab in our DFT code, with a search for lower electronic states, 2 runs (112 to 140 atoms): 35 to 1,516 s each on 16 vCPUs (AMD EPYC, Intel Xeon).", "searches for saddles and their ends with a learned potential, and not DFT (140 atoms): 27 s on one shared H100.", "rev-vdW-DF2 force constants of an adsorbate by finite differences in our DFT code, 5 runs (140 atoms): 1,424 to 6,154 s each on 16 vCPUs (AMD EPYC, Intel Xeon)."]}